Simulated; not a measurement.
{"formula": "CaMg2SbN", "space_group": "P4/mmm", "property": "Bader charges", "method": {"name": "r²SCAN, with Bader's analysis of the density", "program": "our DFT code", "known_error": "In our tests on over 100 crystals, our DFT code's and VASP's mean charges of an element differed by 0.01 e in the median, and by about 0.3 e at most, in perchlorates, where our DFT code's match a calculation with all the electrons."}, "notes": ["A Bader charge is not an oxidation state: in a salt it's usually smaller, and in an alloy it also counts how the atoms share the space.", "Our own script averages the atoms' charges, and gives any maximum of the density on a bond between two like atoms of a non-metal or metalloid to those atoms.", "The values leave out spin–orbit coupling.", "The remaining notes are on the crystal's structure and ground state.", "The ground state's two gaps alone don't show whether spin–orbit coupling has inverted the bands.", "With spin–orbit coupling a gap in r²SCAN is usually too narrow, unless the bands are inverted, so it needn't be nearer the real one than the gap without."], "caution": "The crystal's structure or ground state is in some doubt; see the notes after the results.", "structure": {"cell": {"a": 4.39, "c": 4.815}, "sites": [["Ca", "1a", 0, 0, 0], ["Mg", "2e", 0, 0.5, 0.5], ["Sb", "1c", 0.5, 0.5, 0], ["N", "1b", 0, 0, 0.5]], "relaxed_in": "r²SCAN", "starting_structure": "a calculated one from the Alexandria database"}, "values": {"mean_charges_e": {"Ca": 1.37, "Mg": 1.64, "Sb": -2.26, "N": -2.39}, "mean_basin_volumes_Å3": {"Ca": 12.4, "Mg": 6.4, "Sb": 46.4, "N": 21.2}}, "ground_state": {"method": "r²SCAN", "program": "our DFT code", "energy_above_hull_meV_per_atom": 85, "magnetic_order": "none"}, "notes_on_the_results": {"notes": ["The remaining notes are on the crystal's structure and ground state.", "In r²SCAN, a gap as narrow as this crystal's is often half the real one, or less."]}, "run_times": {"this_property": ["Our DFT code, r²SCAN single point with Bader charges (5 atoms, 392 k-points): 6 s on 4 vCPUs (AMD EPYC)."]}}